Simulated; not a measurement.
{"formula": "ScFe6Si6", "space_group": "P6/mmm", "property": "optical response and colour of a metal", "method": {"name": "r²SCAN", "program": "dft", "known_error": "In our tests on 21 metals, its reflectance near 633 nm missed the measured one by 4 percentage points in the median, but by 19 to 28 in copper, TiN and AuAl₂, and in an earlier test by 38 in VN."}, "notes": ["The spectrum is that of independent particles, without local fields or spin–orbit coupling. The free electrons' damping isn't calculated, but taken as 0.1 eV. The transitions between bands are smeared by 0.1 eV, and their lifetimes, which would smooth peaks and dips, are left out.", "A reflectance is a flat surface's at normal incidence, and the colour is that of its mirror reflection in daylight. They and ε are means over polarisations. The film is free-standing and has that mean ε, and the sunlight is AM1.5G. The sphere is far smaller than the wavelength, and a value for a range is a mean over photon energy.", "These are the figures of the magnetic order that is given, and can change much with that order. The plasma energy and colour can be far off if the moments are false.", "The lowest plasmon is taken as the first energy at which ε₁ rises through zero with an ε₂ under 2, or under 5 if that zero is sharp. The strongest peak of energy loss can lie far higher. Over 8 eV ε₁ often grazes zero, so the plasmon can be many eV wide, and another zero could have counted. Its energy hasn't been tested against measurement.", "The remaining notes are on the crystal's structure and ground state.", "r²SCAN puts the magnetic metals Cr, Fe and Co too low in energy beside many of their compounds, so one that has been made can seem unstable, most of all where that element is among its competing phases.", "r²SCAN can give a metal moments that are too large, or that the real one lacks, and can choose the wrong order."], "values": {"unscreened_plasma_energy_of_free_electrons_eV": 2.12, "least_unscreened_plasma_energy_over_polarisations_eV": 1.81, "polarisation_of_plasmon_and_onset": "across c", "lowest_plasmon_eV": 19.81, "interband_onset_eV": null, "reflectance_percent": {"450 nm": 44, "550 nm": 50, "633 nm": 50, "650 nm": 50}, "permittivity_at_633_nm": {"ε1": 3.8, "ε2": 20}, "interband_ε2": {"0.5 eV": 53, "0.75 eV": 41, "1 eV": 37, "1.25 eV": 28, "1.5 eV": 22, "2 eV": 20, "3 eV": 14, "5 eV": 13}, "colour_CIELAB": {"L*": 76, "a*": -1, "b*": 5, "C*": 5}, "sunlight_absorbed_by_an_opaque_piece_percent": 47, "daylight_through_a_10_nm_film_percent": 25, "width_of_hyperbolic_range_eV": 0.0, "absorption_of_a_small_sphere_in_water_um2_per_um3": {"400 to 700 nm": 13, "700 to 1350 nm": 5.1}, "mean_interband_ε2_from_800_to_2500_nm": 35}, "structure": {"cell": {"a": 4.897, "c": 7.835}, "sites": [["Sc", "1a", 0, 0, 0], ["Fe", "6i", 0.5, 0, 0.2497], ["Si", "2c", "1/3", "2/3", 0], ["Si", "2d", "1/3", "2/3", 0.5], ["Si", "2e", 0, 0, 0.3478]], "relaxed_in": "r²SCAN", "starting_structure": "a guess, made by putting other elements into another crystal's structure, and relaxing or resizing it with learned potentials"}, "ground_state": {"method": "r²SCAN", "program": "dft", "energy_above_hull_meV_per_atom": 5, "magnetic_order": "antiferromagnetic"}, "notes_on_the_results": {"notes": ["The free electrons' plasma energy is 2.12 eV (2.3 across c and 1.8 along c). The plasmon is given for light polarised across c, where the crystal conducts best. That polarisation's ε₁ first rises through zero at 0.54 eV, but with an ε₂ of 48 that is too damped to count as a plasmon. The lowest zero that is sharp, or has little loss, is the plasmon at 19.81 eV.", "Up to 8 eV, the mean ε₂ of the transitions between bands has a local peak of 17 at 4.4 eV. For light polarised across c, the ε₂ of the transitions between bands is already over 1 at 0.3 eV, the lowest energy that is looked at, so no onset is given. A clear window, in which it stays under 1 just above the plasmon, is looked for only where the plasmon lies under 5 eV.", "At 633 nm, by axis, ε is 7.8 + 15i across c and −4.3 + 29i along c. Depending on the polarisation, it reflects 44% across c and 62% along c, a contrast of 19 points by the unrounded values.", "The absorption of a small sphere of it in water has no strong, clear peak between 0.5 and 5 eV, but rises to 37 μm² per μm³ by 5 eV. The sphere's plasmon needs ε₁ near −3.5 and a small ε₂.", "From 1.79 eV to 3.19 eV, ε₁ is negative for one polarisation and positive for another, and that is the widest of several such stretches. But to count as hyperbolic it has to be larger in size than ε₂ in both, and no such range is 0.05 eV wide. Within that stretch it comes nearest at 2.32 eV, where ε is 6.3 + 15i across c and −6.4 + 18i along c."]}, "run_times": {"this_property": ["r²SCAN single point with independent-particle optics (13 atoms, 700 k-points, 154 bands, k·p interpolation between the k-points, spin-polarised): 2.6 min on 16 vCPUs (Intel Xeon)."]}}